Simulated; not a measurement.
{"material": "amorphous Sn₇₄Si₂₆ oxide", "family": "amorphous oxide semiconductors", "design": {"base": "Sn", "second": "Si", "second_percent": 26, "third": null, "third_percent": 0, "fourth": null, "fourth_percent": 0}, "nominal_atomic_percent": {"O": 66.67, "Si": 8.67, "Sn": 24.67}, "method": "One cell of this glass, which learned potentials quenched from the melt and DFT then relaxed. One cell's values scatter about the glass's. Springs kept the hot anions from pairing. So fast a quench leaves more disorder than a real glass has, and the composition may really crystallise or unmix. VASP then calculated the cells in r²SCAN+rVV10 at one k-point, without spin. A cell counts as relaxed if no force is over 0.15 eV/Å. A learned potential proposes how the ions follow a strain or a field, and directions in which it slides are pinned. That can leave one cell's modulus a fifth too high. The moduli are Voigt's averages, an upper bound. Neighbours are counted within 1.32 times the cation's usual distance to its three nearest anions, and their means are over the cations. The mean bond length averages each kind of bond's median. The formation energy is from the elements' crystals and molecules, whose runs had their own cutoff and k-meshes, with no correction. The electrons' responses are plain r²SCAN's. ε∞ is from our DFT code, by perturbation theory on a 3×3×3 mesh, with the cells as VASP had relaxed them. The ions' part of κ is VASP's, with Born charges from a finite field at one k-point. The spectrum is VASP's, of independent electrons on a 3×3×3 mesh, with the empty bands raised by HSE06's shift. Tauc's line is fitted where α is 30,000 to 200,000 per cm, and no gap is given where it ends well below the cells' lowest transitions. The index is at 633 nm, from our DFT code's ε∞, with that spectrum's dispersion.", "check_against_measurements": {"summary": "Against measurements on dense films and bulk glasses of oxides and oxynitrides, this method's mean error, and its root-mean-square error in a change, were: density 1% low and 5% (45 cases); Young's modulus 18% low and 21% (29 cases); index 1% high and 3% (34 cases); dielectric constant κ 3% low and 37% (76 cases); Tauc gap 13% low and 23% (31 cases, and 1 with no value). Over amorphous materials of all sorts, they were 1% high and 2% for 50 bond lengths, and 1% high and 13% for 53 coordination numbers. No formation energy or thermal conductivity was compared. Those cases had ε∞ from VASP's finite field at one k-point, so the index and κ with our DFT code's ε∞ haven't been compared with measurements.", "properties": {"density": {"bar": "met", "least_change_taken_as_resolved": "12%"}, "Young's modulus": {"bar": "missed, with an error in a change of 21% (23% among films), against a bar of 11% and 64% for predicting no change", "least_change_taken_as_resolved": "26%"}, "refractive index": {"bar": "missed, with an error in a change of 4.1% among films, against a bar of 3.5% and 19% for predicting no change", "least_change_taken_as_resolved": "7%"}, "dielectric constant κ": {"bar": "missed, with an error in a change of 37% (45% among films), against a bar of 15% and 90% for predicting no change", "least_change_taken_as_resolved": "57%"}, "mean bond length": {"bar": "missed, with an error in a change of 2.7% among films, against a bar of 2% and 22% for predicting no change", "least_change_taken_as_resolved": "4%"}, "mean coordination number": {"bar": "missed, with an error in a change of 13% (15% among films), against a bar of 10% and 69% for predicting no change", "least_change_taken_as_resolved": "17%"}}}, "atoms_in_the_cell": {"O": 66, "Si": 8, "Sn": 25}, "density_g_per_cm3": 5.434, "youngs_modulus_gpa": 101.054, "mean_coordination": 5.273, "mean_bond_length_angstrom": 1.984, "formation_energy_ev_per_atom": -1.983, "static_dielectric_constant": 11.352, "refractive_index": 1.954, "tauc_gap_ev": 2.84, "bulk_modulus_gpa": 80.018, "shear_modulus_gpa": 39.183, "electronic_dielectric_constant": 3.671, "hse06_gap_between_levels_at_gamma_ev": 2.512, "failures": [], "structure_from_the_learned_potential": {"cubic_cell_side_angstrom": 10.95, "positions_angstrom": {"O": [[7.823, 9.518, 0.49], [4.96, 5.582, 1.384], [3.313, 4.498, 3.725], [0.254, 7.009, 7.693], [2.496, 5.527, 0.898], [5.987, 5.709, 6.264], [6.658, 3.141, 2.334], [3.978, 9.759, 0.015], [0.241, 5.409, 3.983], [10.013, 2.573, 6.763], [9.502, 4.616, 8.799], [0.733, 0.721, 3.136], [1.541, 1.729, 8.336], [4.087, 2.286, 1.632], [2.215, 7.463, 3.773], [6.582, 4.091, 10.872], [5.768, 0.266, 1.434], [2.913, 3.287, 10.444], [2.845, 6.068, 6.301], [7.361, 7.556, 4.948], [10.537, 8.076, 5.133], [7.508, 6.957, 1.659], [1.625, 8.78, 6.555], [4.327, 3.05, 6.11], [9.093, 5.235, 6.157], [9.728, 7.583, 10.167], [3.72, 7.732, 1.483], [3.038, 1.275, 4.353], [10.42, 10.616, 0.512], [4.089, 8.036, 7.488], [8.512, 0.594, 8.055], [9.346, 3.616, 3.679], [1.125, 4.787, 9.587], [1.544, 9.159, 0.944], [8.842, 4.478, 0.999], [1.157, 4.336, 6.946], [1.174, 2.941, 4.715], [10.13, 2.406, 9.963], [6.676, 5.293, 3.738], [3.402, 9.993, 2.683], [7.397, 5.985, 8.391], [3.363, 10.943, 8.156], [1.951, 0.654, 0.171], [0.863, 0.562, 5.801], [6.005, 10.31, 9.049], [5.736, 0.933, 6.872], [0.737, 3.654, 1.144], [10.498, 6.619, 1.779], [10.527, 9.895, 7.184], [8.132, 9.977, 5.636], [7.218, 3.173, 8.4], [9.263, 1.062, 4.491], [4.207, 9.745, 5.482], [0.979, 9.911, 9.344], [5.004, 1.77, 9.729], [6.994, 2.922, 5.588], [9.077, 7.933, 7.072], [4.229, 5.556, 8.863], [5.614, 7.652, 10.081], [7.469, 1.611, 10.548], [9.909, 8.97, 2.612], [2.446, 7.322, 9.735], [6.549, 8.533, 7.208], [5.756, 1.333, 4.226], [4.748, 7.027, 4.322], [8.484, 1.219, 2.051]], "Si": [[1.441, 1.29, 4.46], [3.118, 9.25, 1.292], [0.942, 10.343, 10.879], [1.819, 4.259, 0.109], [10.875, 8.338, 6.679], [6.232, 6.412, 4.753], [5.539, 2.068, 5.687], [7.816, 8.531, 6.164]], "Sn": [[7.499, 4.435, 6.95], [0.22, 7.488, 3.433], [6.781, 1.203, 8.69], [9.981, 0.065, 2.396], [7.807, 2.185, 3.636], [9.394, 0.456, 6.354], [9.357, 6.583, 8.584], [0.129, 3.201, 8.459], [2.742, 4.118, 5.53], [10.455, 4.014, 5.369], [8.441, 3.403, 10.218], [4.927, 9.946, 7.328], [4.284, 0.778, 2.864], [5.959, 9.635, 0.025], [6.906, 5.099, 1.712], [1.458, 10.673, 7.582], [3.263, 7.998, 5.532], [4.001, 6.542, 10.722], [8.991, 8.003, 0.973], [10.389, 4.617, 2.223], [3.564, 6.14, 2.75], [2.113, 6.122, 8.245], [5.621, 6.883, 8.142], [3.053, 1.451, 9.727], [5.818, 2.235, 0.652]]}}, "structure_relaxed_by_dft": {"cubic_cell_side_angstrom": 10.909, "positions_angstrom": {"O": [[7.783, 9.515, 0.502], [4.945, 5.539, 1.364], [3.308, 4.488, 3.687], [0.258, 6.971, 7.655], [2.466, 5.515, 0.912], [5.955, 5.693, 6.223], [6.584, 3.14, 2.337], [3.937, 9.828, 0.037], [0.254, 5.426, 4.0], [9.972, 2.569, 6.741], [9.48, 4.575, 8.836], [0.744, 0.718, 3.093], [1.537, 1.698, 8.323], [4.014, 2.21, 1.591], [2.207, 7.461, 3.72], [6.563, 4.072, 10.82], [5.791, 0.248, 1.487], [2.881, 3.249, 10.412], [2.826, 6.045, 6.245], [7.35, 7.538, 4.928], [10.47, 8.052, 5.118], [7.476, 6.953, 1.558], [1.62, 8.752, 6.507], [4.335, 3.058, 6.089], [9.078, 5.247, 6.236], [9.675, 7.532, 10.106], [3.766, 7.732, 1.448], [3.039, 1.302, 4.348], [10.311, 10.412, 0.482], [4.068, 8.002, 7.434], [8.484, 0.601, 8.008], [9.29, 3.66, 3.728], [1.116, 4.762, 9.576], [1.526, 9.07, 0.946], [8.815, 4.441, 1.032], [1.171, 4.313, 6.946], [1.161, 2.953, 4.684], [10.107, 2.335, 9.965], [6.709, 5.291, 3.707], [3.345, 9.946, 2.705], [7.356, 5.95, 8.374], [3.362, 10.888, 8.131], [1.825, 0.631, 0.187], [0.854, 0.575, 5.764], [5.988, 10.254, 9.022], [5.719, 0.925, 6.845], [0.734, 3.624, 1.192], [10.45, 6.609, 1.78], [10.493, 9.876, 7.161], [8.092, 9.969, 5.614], [7.203, 3.145, 8.376], [9.215, 1.041, 4.427], [4.202, 9.726, 5.437], [1.013, 9.804, 9.285], [4.97, 1.741, 9.702], [6.984, 2.917, 5.561], [9.045, 7.93, 7.07], [4.215, 5.507, 8.811], [5.557, 7.647, 10.028], [7.432, 1.573, 10.53], [9.834, 8.965, 2.648], [2.443, 7.293, 9.682], [6.522, 8.5, 7.176], [5.762, 1.311, 4.207], [4.741, 7.013, 4.276], [8.608, 1.418, 1.96]], "Si": [[1.437, 1.304, 4.421], [3.097, 9.224, 1.295], [0.898, 10.222, 10.817], [1.799, 4.229, 0.135], [10.83, 8.314, 6.662], [6.222, 6.398, 4.717], [5.532, 2.056, 5.66], [7.797, 8.517, 6.141]], "Sn": [[7.443, 4.414, 6.928], [0.212, 7.493, 3.42], [6.757, 1.185, 8.667], [9.94, 0.086, 2.352], [7.796, 2.211, 3.594], [9.375, 0.469, 6.31], [9.319, 6.523, 8.524], [0.133, 3.161, 8.461], [2.747, 4.098, 5.491], [10.431, 4.043, 5.394], [8.427, 3.35, 10.221], [4.917, 9.911, 7.29], [4.28, 0.747, 2.873], [5.922, 9.595, 0.036], [6.895, 5.093, 1.687], [1.467, 10.632, 7.541], [3.249, 7.979, 5.484], [3.986, 6.489, 10.669], [8.987, 8.025, 0.948], [10.354, 4.613, 2.252], [3.556, 6.132, 2.717], [2.095, 6.078, 8.201], [5.593, 6.857, 8.102], [3.026, 1.385, 9.759], [5.773, 2.227, 0.654]]}}, "run_times": ["r²SCAN response to a field in our DFT code, 4 runs (99 to 102 atoms): 27 to 31 s each on one H100."]}